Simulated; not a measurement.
{"formula": "Sr2CoOsO6", "space_group": "I4/m", "property": "surface energy and work function", "of": {"face": "(0 0 1)", "terminations": ["CoOsO4, with Sr2O2 at 2.01 Å beneath it as cut", "Sr2O2, with CoOsO4 at 2.01 Å beneath it as cut"]}, "method": {"name": "r²SCAN on a slab", "program": "dft", "known_error": "In our r²SCAN tests on four faces of Fe and Ni, work functions were 0.25 to 1.0 eV too low, and Fe's mean surface energy matched measurement; other magnets' are untested."}, "notes": ["The slab was started in the crystal's magnetic order, and no other was tried at the face.", "The surface stress is rough: in our test on one face of a metal, it went from 0.8 to 1.9 N/m with the mesh and the thickness.", "The moments are sizes, for each element's outermost atoms, however deep those lie. Each is within a sphere whose radius is about 0.4 of its atom's shortest bond, so a change in that bond at the face changes the value by that alone.", "The cut breaks 26.6 Sr–O (2.61 to 3.00 Å), 3.3 Co–O (2.09 Å) and 3.3 Os–O (1.94 Å) bonds per nm², for the two new faces together.", "The slab's two sides differ, so its energy and stress are their means, and any pair of numbers is in the order of the terminations.", "The slab's atoms weren't shaken in DFT, so any distortion that orders the orbitals at the face may have been missed. In our tests with a U on six faces whose ions have a choice of orbitals, shaking lowered two surface energies, by 12 and 23%.", "The slab is bare and stoichiometric. A learned potential (PET-OMat) chose its cut and starting positions, from which r²SCAN relaxed it, with its middle held. A reconstruction may have been missed, and no other thickness was tried.", "The values leave out spin–orbit coupling.", "The remaining notes are on the crystal's structure and ground state.", "Without a U, r²SCAN can turn an insulating oxide or halide with moments into a metal.", "The magnetic orders were compared without spin–orbit coupling, which is strong on Os, and can change which is lowest.", "r²SCAN can give a metal moments that are too large, or that the real one lacks, and can choose the wrong order."], "caution": "Some of these results are doubtful; see the notes after them.", "structure": {"cell": {"a": 5.483, "c": 8.049}, "sites": [["Sr", "4d", 0, 0.5, 0.25], ["Co", "2a", 0, 0, 0], ["Os", "2b", 0, 0, 0.5], ["O", "4e", 0, 0, 0.2592], ["O", "8h", 0.2229, 0.2825, 0]], "relaxed_in": "r²SCAN", "starting_structure": "a calculated one from the Materials Project", "slab": {"atoms": 60, "thickness_A": 12.1, "surface_cell": {"a": 7.57, "b": 7.94, "gamma": 90.2}}}, "values": {"mean_surface_energy_J_per_m2": 1.23, "work_function_eV": [4.87, 2.9], "mean_tensile_surface_stress_averaged_over_directions_N_per_m": 1.9, "outer_atoms_move_out_from_slab_middle_A": [{"O": {"least": -0.1, "greatest": 0.07}, "Os": -0.09, "Co": -0.07}, {"O": 0.06, "Sr": -0.15}], "moment_within_spheres_of_topmost_atoms_μB": [{"Os": 0.75, "Co": 2.59}, {"Os": 1.1, "Co": 2.74}], "their_moment_within_spheres_in_the_crystal_μB": [{"Os": 1.0, "Co": 2.73}, {"Os": 1.0, "Co": 2.73}]}, "ground_state": {"method": "r²SCAN", "program": "dft", "energy_above_hull_meV_per_atom": 0, "magnetic_order": "antiferromagnetic"}, "notes_on_the_results": {"notes": ["In r²SCAN+U (U = 2.3 eV on Co) the crystal is a metal. Here it's relaxed and cut without the U, which our slabs keep only for closed shells, or for magnets with a clear gap. The slab's d or f electrons may still have settled in other orbitals than the crystal's, which isn't checked directly.", "The remaining notes are on the crystal's structure and ground state.", "The pattern of the opposed spins is in doubt, since the order that was lowest in rougher runs seems to lack a change of structure by which the ground state gained.", "In its magnetic order, a distortion strains the crystal by up to 2.5% and shifts atoms by up to 0.03 Å, which is averaged out in the structure that is given."]}, "run_times": {"this_property": ["The learned potential PET-OMat, first guess at the structure, which DFT may not use (20 atoms): 10 s on 4 vCPUs (Intel Xeon).", "The learned potential PET-OMat, screening and relaxations of candidate slabs, 4 runs: from 63 s (at most 96 atoms, 1 face) to 7.7 min (at most 157 atoms, 6 faces) on 16 vCPUs (AMD EPYC), summing to 14 min.", "r²SCAN relaxation in a fixed cell, 4 runs (spin-polarised, cell with vacuum): from 2.5 min (60 atoms, 25 k-points, 6 steps) to 6.7 min (60 atoms, 28 k-points, 7 steps) on 16 vCPUs (AMD EPYC), summing to 18 min.", "r²SCAN single point, 7 runs (spin-polarised): from 59 s (20 atoms, 952 k-points) to 9.1 min (60 atoms, 60 k-points, cell with vacuum) on 16 vCPUs (AMD EPYC), summing to 28 min.", "r²SCAN single point with band energies, 3 runs (spin-polarised, cell with vacuum): from 4.5 min (80 atoms, 35 k-points, bands at 14 k-points) to 9.6 min (60 atoms, 60 k-points, bands at 22 k-points) on 16 vCPUs (AMD EPYC), summing to 23 min.", "Together these used 23 vCPU-hours.", "These runs were for 4 cuts of its faces together."]}}